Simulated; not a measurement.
{"formula": "SrPd2GeSi", "space_group": "P4/nmm", "property": "optical response and colour of a metal", "method": {"name": "r²SCAN", "program": "dft", "known_error": "In our tests on 21 metals, its reflectance near 633 nm missed the measured one by 4 percentage points in the median, but by 19 to 28 in copper, TiN and AuAl₂, and in an earlier test by 38 in VN."}, "notes": ["The spectrum is that of independent particles, without local fields or spin–orbit coupling. The free electrons' damping isn't calculated, but taken as 0.1 eV. The transitions between bands are smeared by 0.1 eV, and their lifetimes, which would smooth peaks and dips, are left out.", "A reflectance is a flat surface's at normal incidence, and the colour is that of its mirror reflection in daylight. They and ε are means over polarisations. The film is free-standing and has that mean ε, and the sunlight is AM1.5G. The sphere is far smaller than the wavelength, and a value for a range is a mean over photon energy.", "The lowest plasmon is taken as the first energy at which ε₁ rises through zero with an ε₂ under 2, or under 5 if that zero is sharp. The strongest peak of energy loss can lie far higher. Over 8 eV ε₁ often grazes zero, so the plasmon can be many eV wide, and another zero could have counted. Its energy hasn't been tested against measurement."], "structure": {"origin_choice": 2, "cell": {"a": 4.358, "c": 10.067}, "sites": [["Sr", "2c", 0.25, 0.25, 0.2517], ["Pd", "2a", 0.75, 0.25, 0], ["Pd", "2c", 0.25, 0.25, 0.6379], ["Ge", "2b", 0.75, 0.25, 0.5], ["Si", "2c", 0.25, 0.25, 0.8833]], "relaxed_in": "r²SCAN", "starting_structure": "a calculated one from the Open Quantum Materials Database"}, "values": {"unscreened_plasma_energy_of_free_electrons_eV": 5.07, "least_unscreened_plasma_energy_over_polarisations_eV": 3.25, "polarisation_of_plasmon_and_onset": "across c", "lowest_plasmon_eV": 13.05, "interband_onset_eV": null, "reflectance_percent": {"450 nm": 53, "550 nm": 68, "633 nm": 72, "650 nm": 73}, "permittivity_at_633_nm": {"ε1": -12, "ε2": 10}, "interband_ε2": {"0.5 eV": 48, "0.75 eV": 64, "1 eV": 43, "1.25 eV": 25, "1.5 eV": 19, "2 eV": 9.3, "3 eV": 3.5, "5 eV": 6.7}, "plasmonic_quality_−ε1/ε2_at_633_nm": 1.2, "colour_CIELAB": {"L*": 86, "a*": -3, "b*": 13, "C*": 14}, "sunlight_absorbed_by_an_opaque_piece_percent": 30, "daylight_through_a_10_nm_film_percent": 42, "width_of_hyperbolic_range_eV": 0.0, "absorption_of_a_small_sphere_in_water_um2_per_um3": {"400 to 700 nm": 39, "700 to 1350 nm": 3.7}, "mean_interband_ε2_from_800_to_2500_nm": 40}, "ground_state": {"method": "r²SCAN", "program": "dft", "energy_above_hull_meV_per_atom": 24, "magnetic_order": "none"}, "notes_on_the_results": {"notes": ["The free electrons' plasma energy is 5.07 eV (5.8 across c and 3.3 along c). The plasmon is given for light polarised across c, where the crystal conducts best. That polarisation's ε₁ first rises through zero at 3.09 eV, but with an ε₂ of 4.0 that is too damped to count as a plasmon. With such a loss a zero counts only if its width is under a fifth of its energy, and this one's width is 0.91 eV. The lowest zero that is sharp, or has little loss, is the plasmon at 13.05 eV.", "Up to 8 eV, the mean ε₂ of the transitions between bands has local peaks of 64 at 0.8 eV and 7.2 at 5.4 eV. For light polarised across c, the ε₂ of the transitions between bands is already over 1 at 0.3 eV, the lowest energy that is looked at, so no onset is given. A clear window, in which it stays under 1 just above the plasmon, is looked for only where the plasmon lies under 5 eV.", "At 633 nm, depending on the polarisation, it reflects 74% across c and 70% along c, a contrast of 4 points.", "Between 0.5 and 5 eV, a small sphere of it in water absorbs with its most prominent peak at 2.86 eV, where its cross-section for each volume is 74 μm² per μm³ and ε is −3.3 + 3.6i for the polarisation that absorbs most. The sphere's plasmon needs ε₁ near −3.5 and a small ε₂.", "From 5.47 eV to 5.84 eV, ε₁ is negative for one polarisation and positive for another, and that is the widest of several such stretches. But to count as hyperbolic it has to be larger in size than ε₂ in both, and no such range is 0.05 eV wide. Within that stretch it comes nearest at 5.54 eV, where ε is −0.33 + 6.5i across c and 0.36 + 7.0i along c."]}, "run_times": {"this_property": ["r²SCAN single point with independent-particle optics (10 atoms, 294 k-points, 147-point k-mesh for the optics, 154 bands, k·p interpolation between the k-points): 54 s on 4 vCPUs (AMD EPYC)."]}}